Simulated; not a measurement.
{"formula": "LiAuSe", "space_group": "Fddd", "property": "band gap", "method": {"name": "HSE06, without phonons or spin–orbit coupling, but for the values that name the coupling", "program": "dft", "known_error": "In our tests on 150 semiconductors to which it gave 1 to 4 eV, HSE06 missed the measured gap by 0.3 eV on average, and was up to about 1 eV too narrow in ionic ones."}, "notes": ["The change that spin–orbit coupling makes to the gap is from HSE06 made self-consistent with it.", "In our tests on 16 gaps under 4 eV, HSE06 with the coupling was 0.2 eV narrower than measured on average, and it can be 1 eV narrower in an ionic crystal.", "Coordinates of k are in the reciprocal axes of the conventional cell."], "values": {"band_gap_eV": 2.34, "gap_type": "indirect", "valence_top_at": "zone-boundary point k = (1, 0, 0)", "conduction_bottom_at": "Γ", "least_direct_gap_eV": 2.61, "least_direct_gap_at": "Γ", "band_gap_with_spin_orbit_eV": 2.22, "least_direct_gap_with_spin_orbit_eV": 2.35}, "structure": {"origin_choice": 2, "cell": {"a": 9.355, "b": 9.471, "c": 11.672}, "sites": [["Li", "16g", 0.125, 0.125, 0.4684], ["Au", "16c", 0, 0, 0], ["Se", "16e", 0.4152, 0.125, 0.125]], "relaxed_in": "r²SCAN", "starting_structure": "a calculated one, made by putting other elements into a structure from the Materials Project or the Crystallography Open Database and relaxing it with the learned potential PET-OMat"}, "ground_state": {"method": "r²SCAN", "program": "dft", "energy_above_hull_meV_per_atom": 14, "band_gap_eV": 1.89, "band_gap_with_spin_orbit_eV": 1.77, "magnetic_order": "none"}, "run_times": {"this_property": ["HSE06 single point with band energies, 2 runs (12 atoms): 7 s (16 k-points, bands at 1 k-point) and 21 s (32 k-points, bands at 5 k-points) on 16 vCPUs.", "HSE06+SOC single point with band energies (12 atoms, 16 k-points, bands at 1 k-point): 57 s on 16 vCPUs (Intel Xeon).", "Together these used 23 vCPU-minutes."]}}